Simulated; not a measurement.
{"formula": "SrS2", "space_group": "I4/mcm", "property": "electronic permittivity and Born charges", "method": {"name": "HSE06 perturbation theory, with the ions held, on the structure from r²SCAN", "program": "our DFT code", "known_error": "In our tests of HSE06 on 19 crystals without moments, the electronic permittivity was typically 2% from the measured one, and at worst 35% too low."}, "notes": ["The indices and the reflectance, at normal incidence, hold well below the gap and above the vibrations, and the polarisability is by Clausius and Mossotti's relation. A single permittivity is a mean over directions, and the single index and the reflectance follow from the mean electronic permittivity. The principal indices are listed lowest first, and the birefringence is their spread.", "Tensors have x along a and y in the plane of a and b, and a Born tensor is that of the atom at its site's listed position, with a row for each direction of the field.", "The structure's stability wasn't tested in HSE06.", "The remaining notes are on the crystal's structure and ground state.", "The measured crystal that matches it was made under high pressure, and may be only metastable at normal pressure.", "The gap in r²SCAN is typically 20 to 30% too narrow, by our tests."], "caution": "The crystal's structure or ground state is in some doubt; see the notes after the results.", "structure": {"cell": {"a": 6.128, "c": 7.683}, "sites": [["Sr", "4a", 0, 0, 0.25], ["S", "8h", 0.1218, 0.6218, 0]], "relaxed_in": "r²SCAN", "starting_structure": "a measured one from the Crystallography Open Database"}, "values": {"electronic_permittivity": 4.75, "refractive_index": 2.18, "principal_refractive_indices": [2.019, 2.256, 2.256], "birefringence": 0.237, "reflectance_below_the_gap": 0.138, "electronic_polarisability_Å3_per_formula_unit": 9.57, "electronic_permittivity_tensor": [[5.09, 0, 0], [0, 5.09, 0], [0, 0, 4.08]], "born_charges_e": [{"site": "Sr", "mean": 2.52, "tensor": [[2.47, 0, 0], [0, 2.47, 0], [0, 0, 2.64]]}, {"site": "S", "mean": -1.26, "tensor": [[-1.23, 0.41, 0], [0.41, -1.23, 0], [0, 0, -1.32]]}]}, "ground_state": {"method": "r²SCAN", "program": "our DFT code", "energy_above_hull_meV_per_atom": 22, "magnetic_order": "none"}, "notes_on_the_results": {"notes": ["The remaining notes are on the crystal's structure and ground state.", "Only estimates put some other structures of this formula higher, so one may still be lower. They rest partly on a stored DFT result in ABINIT's r²SCAN, shifted by a fit to the scale of our DFT code's r²SCAN, and partly on a structure that a learned potential relaxed, and DFT didn't."]}, "run_times": {"this_property": ["Our DFT code, HSE06 single point (6 atoms, 3×3×3 k-mesh): 7 s on 16 vCPUs (AMD EPYC).", "Our DFT code, HSE06 DFPT permittivity and Born charges with their ground state (6 atoms, 3×3×3 k-mesh, 4×4×4 k-mesh for the field's response in a reduced basis, 2×2×2 k-mesh for the exact exchange in that response): 4.6 min on 16 vCPUs (AMD EPYC).", "Together these used 76 vCPU-minutes."]}}